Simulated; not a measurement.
{"reaction": "P(iBu)3 → P(iBu)2 + iBu", "what": "Loss of iBu from triisobutylphosphine as a radical, in the gas", "ligands": {"iBu": "isobutyl"}, "about": "Each species is calculated as one uncharged molecule in vacuum, in its lowest form found, whatever its form in a real solid, liquid or vapour. Molecules are chosen to fill series, and some have never been made.", "series": ["Loss of iBu from M(iBu)3 as a radical, in the gas", "Loss of X from PX3 as a radical, in the gas", "Loss of iBu from P(iBu)Z2 as a radical, in the gas"], "method": {"program": "The DFT code, in Gaussian basis sets, with all electrons and scalar relativity (X2C).", "structures": "Shapes, conformers and spins were searched with the learned potential OrbMol-v2. The lowest few of each spin were then relaxed in PBE0-D3(BJ), which also gave the harmonic vibrations. That used x2c-TZVPPall on C and H, and the energies' basis on other atoms.", "energies": "Single points on those structures, each with a search for lower electronic states, in x2c-TZVPPall (quadruple zeta from K on) with added diffuse functions, and with no counterpoise correction. Open shells are unrestricted, and so is a singlet where that lowers it. Each species has the spin that is lowest in ωB97M-V, which is the main method. ωB97M(2) is a double hybrid.", "CCSD(T)": "On restricted Hartree–Fock orbitals, in x2c-TZVPPall, plus MP2's change on going to x2c-QZVPPall with added diffuse functions. Hf to Hg instead have cc-pwCVTZ-PP and cc-pwCVQZ-PP, with core potentials. The valence is correlated, with any shells just under it, and the rest is frozen. It isn't extrapolated to a complete basis.", "thermal_terms": "An ideal gas at 1 bar, of rigid rotors with PBE0-D3(BJ)'s unscaled harmonic vibrations. The entropy of modes under about 100 cm⁻¹ is damped by Grimme's formula. Only one conformer counts, so entropies and free energies of floppy molecules are rough. All the methods share these terms, and the spin–orbit shift.", "charges_and_bond_orders": "Intrinsic charges and spin populations come from the DFT code's own form of intrinsic atomic orbitals, and bond orders are Wiberg–Mayer indices in similar orbitals.", "spin_orbit_coupling": "Only degenerate radicals' first-order lowering is counted, from their PBE0 orbitals, or for a free atom from the DFT code's built-in PBE atom."}, "check_against_measurements": "On 36 measured main-group bond enthalpies (nearly all to H, halogens or alkyls, and none of them to Ga or In), ωB97M-V is off by a mean of 10 kJ/mol (3.1%), and passes the marks that were set beforehand. Its changes between like molecules are 18% off, and 40 of the 40 clear ones have the right sign. The other methods' mean errors are PBE0-D3(BJ) 4.7% on 39, r²SCAN-D4 5.4% on 39, ωB97M(2) 3.3%, CCSD(T) 3.3% on 38. Cases that the two ωB97M functionals were probably fitted to don't count for those.", "check_of_the_search": "Of 139 random reactions that were searched again, with 2.5 times the effort and other random starts, 0 of 263 species and 2 of 32 saddles came out over 4 kJ/mol lower. The largest fall in a barrier was 41 kJ/mol (13%). The reaction enthalpies moved by a mean of 0.1 kJ/mol (0.04%). That leaves out 1 whose repeat hadn't ended.", "products_less_reactants": {"enthalpy_at_298_K_kJ_per_mol": {"ωB97M-V": 304.4, "PBE0-D3(BJ)": 288.2, "r²SCAN-D4": 268.0, "ωB97M(2)": 306.9, "CCSD(T)": 299.1}, "agreement": "The 5 values agree on its sign. They span 39 kJ/mol, or 13% of ωB97M-V's.", "its_parts_kJ_per_mol": {"ωB97M-V electronic energy": 320.6, "spin–orbit shift": 0.0, "PBE0-D3(BJ) zero-point energy": -19.5, "heating to 298 K": 3.3}, "PBE0-D3(BJ)_entropy_at_298_K_J_per_mol_K": 220, "ωB97M-V_Gibbs_energy_at_1_bar_kJ_per_mol": {"298 K": 239, "500 K": 192, "700 K": 145}, "D3(BJ)_dispersion's_part_of_PBE0's_value_kJ_per_mol": 20.5}, "the_broken_bond_in_PBE0-D3(BJ)": {"ligand": "iBu", "distances_Å": {"P–C": 1.849}, "bond_order": 0.96, "relaxed_force_constant_N_per_m": 276, "ligand's_intrinsic_charge_e": -0.17, "ligand's_Bader_charge_e": -0.5, "electronic_energy_to_part_the_unrelaxed_fragments_kJ_per_mol": 341, "their_relaxation_afterwards_kJ_per_mol": {"the rest": -3, "the ligand": -35}}, "ceilings_on_the_rate": {"method": "A rough ceiling, as no path was searched: the equilibrium constant, times the rate at which the two products would rejoin if every collision of hard spheres 5 Å across did so, and at most kT/h. A barrier to rejoining, a change of spin or the need to line up makes the real rate lower, perhaps by powers of ten. It's the forward rate alone, in the high-pressure limit, so a small molecule at a reactor's pressure can be far slower, and a surface far faster. The rates aren't checked against measurements, and an error of 10 kJ/mol changes one 8-fold at 300 °C. The methods share their entropies, whose error can be tenfold too, and isn't in the spread.", "200 °C": {"log10_of_the_rate_per_s": {"ωB97M-V": -12.1, "PBE0-D3(BJ)": -10.3, "r²SCAN-D4": -8.1, "ωB97M(2)": -12.4, "CCSD(T)": -11.5}, "spread_across_methods_in_powers_of_ten": 4.3, "in_ωB97M-V": {"set_by": "the products' parting", "ΔH_kJ_per_mol": 304, "log10_of_the_prefactor_of_exp(−ΔH/RT)_per_s": 21.5}}, "300 °C": {"log10_of_the_rate_per_s": {"ωB97M-V": -6.2, "PBE0-D3(BJ)": -4.7, "r²SCAN-D4": -2.9, "ωB97M(2)": -6.4, "CCSD(T)": -5.7}, "spread_across_methods_in_powers_of_ten": 3.6, "in_ωB97M-V": {"set_by": "the products' parting", "ΔH_kJ_per_mol": 304, "log10_of_the_prefactor_of_exp(−ΔH/RT)_per_s": 21.5}}, "400 °C": {"log10_of_the_rate_per_s": {"ωB97M-V": -2.1, "PBE0-D3(BJ)": -0.8, "r²SCAN-D4": 0.8, "ωB97M(2)": -2.3, "CCSD(T)": -1.6}, "spread_across_methods_in_powers_of_ten": 3.0, "in_ωB97M-V": {"set_by": "the products' parting", "ΔH_kJ_per_mol": 303, "log10_of_the_prefactor_of_exp(−ΔH/RT)_per_s": 21.5}}}, "species": [{"species": "P(iBu)3", "name": "triisobutylphosphine", "formula": "C12H27P", "spin": "singlet", "starts_relaxed": {"by the learned potential": 48, "by DFT, until clearly higher": 2}, "in_PBE0-D3(BJ)": {"bonds_to_the_centre": [{"ligand": "iBu", "count": 3, "distances_Å": {"P–C": 1.849}, "bond_order": 0.96, "relaxed_force_constant_N_per_m": 276, "ligand's_intrinsic_charge_e": -0.17}], "angles_degrees": {"C–P–C": [99]}, "centre's_charge_e": {"intrinsic": 0.52, "Bader": 1.49}, "dipole_moment_D": 1.06, "highest_filled_level_eV": -6.16, "orbital_gap_eV": 5.97, "zero_point_energy_kJ_per_mol": 966.8, "entropy_at_298_K_J_per_mol_K": 556, "strongest_harmonic_infrared_bands_[cm⁻¹,km/mol]": [[3017, 89], [3036, 183], [3110, 177], [3116, 97], [3127, 74]], "atoms_Å": "P 0.000 0.000 0.000; C -2.799 2.898 1.147; C -1.513 2.344 0.550; C -1.201 3.014 -0.780; C -1.605 0.826 0.402; H -2.742 3.982 1.272; H -3.009 2.455 2.123; H -3.649 2.684 0.493; H -0.696 2.573 1.246; H -1.093 4.094 -0.660; H -0.280 2.624 -1.216; H -2.011 2.837 -1.494; H -2.012 0.377 1.315; H -2.306 0.588 -0.406; C -0.094 -2.023 -2.653; C -1.182 -2.039 -1.590; C -1.911 -3.376 -1.581; C -0.615 -1.732 -0.205; H 0.434 -1.068 -2.668; H -0.512 -2.200 -3.646; H 0.641 -2.809 -2.456; H -1.915 -1.262 -1.842; H -2.723 -3.383 -0.852; H -1.222 -4.186 -1.322; H -2.334 -3.602 -2.562; H -1.366 -1.932 0.568; H 0.228 -2.403 -0.008; C 2.466 -1.050 3.219; C 2.099 -0.711 1.781; C 3.114 0.246 1.175; C 0.683 -0.142 1.713; H 3.472 -1.472 3.282; H 1.769 -1.772 3.650; H 2.444 -0.151 3.842; H 2.124 -1.643 1.202; H 2.860 0.495 0.143; H 4.117 -0.184 1.187; H 3.144 1.179 1.746; H -0.003 -0.749 2.315; H 0.681 0.863 2.149"}}, {"species": "P(iBu)2", "name": "diisobutylphosphorus", "formula": "C8H18P", "spin": "doublet", "⟨S²⟩_in_ωB97M-V": 0.753, "starts_relaxed": {"by the learned potential": 32, "by DFT, until clearly higher": 3}, "in_PBE0-D3(BJ)": {"bonds_to_the_centre": [{"ligand": "iBu", "count": 2, "distances_Å": {"P–C": 1.846}, "bond_order": 1.0, "relaxed_force_constant_N_per_m": 273, "ligand's_intrinsic_charge_e": -0.15}], "angles_degrees": {"C–P–C": [98]}, "centre's_charge_e": {"intrinsic": 0.31, "Bader": 0.97}, "centre's_intrinsic_spin_population": 0.97, "dipole_moment_D": 1.27, "highest_filled_level_eV": -5.82, "orbital_gap_eV": 3.77, "zero_point_energy_kJ_per_mol": 641.1, "entropy_at_298_K_J_per_mol_K": 462, "strongest_harmonic_infrared_bands_[cm⁻¹,km/mol]": [[1498, 35], [3036, 104], [3054, 31], [3109, 113], [3120, 132]], "atoms_Å": "P 0.000 0.000 0.000; C 2.621 0.115 2.000; C 2.458 1.111 0.862; C 3.805 1.681 0.445; C 1.752 0.478 -0.334; H 3.243 -0.728 1.684; H 1.658 -0.286 2.323; H 3.102 0.579 2.864; H 1.834 1.939 1.220; H 3.696 2.426 -0.347; H 4.311 2.157 1.288; H 4.459 0.889 0.069; H 2.308 -0.409 -0.666; H 1.751 1.173 -1.183; C -2.003 -2.017 -3.070; C -1.827 -1.229 -1.781; C -2.820 -0.079 -1.710; C -0.390 -0.731 -1.650; H -3.022 -2.398 -3.165; H -1.803 -1.383 -3.939; H -1.319 -2.868 -3.114; H -2.027 -1.904 -0.939; H -3.848 -0.441 -1.777; H -2.657 0.618 -2.538; H -2.718 0.482 -0.779; H -0.183 0.014 -2.430; H 0.312 -1.557 -1.822"}}, {"species": "iBu", "name": "isobutyl radical", "formula": "C4H9", "smiles": "[CH2]C(C)C", "spin": "doublet", "⟨S²⟩_in_ωB97M-V": 0.753}], "run_times": ["search over shapes, conformers and spins, with the learned potential OrbMol-v2, 3 runs (13 to 40 atoms): 25 to 211 s each on 4 vCPUs (AMD EPYC).", "PBE0-D3(BJ) relaxations and vibrations, in the DFT code (40 atoms): 329 s on 16 vCPUs (AMD EPYC).", "single points in four functionals, with PBE0's charges and bond orders, in the DFT code (40 atoms): 210 s on 16 vCPUs (AMD EPYC).", "PBE0-D3(BJ) relaxations and vibrations, in the DFT code (27 atoms): 323 s on 8 vCPUs (AMD EPYC).", "single points in four functionals, with PBE0's charges and bond orders, in the DFT code (27 atoms): 149 s on 8 vCPUs (AMD EPYC).", "PBE0-D3(BJ) relaxations and vibrations, in the DFT code (13 atoms): 43 s on 4 vCPUs (AMD EPYC).", "single points in four functionals, with PBE0's charges and bond orders, in the DFT code (13 atoms): 35 s on 4 vCPUs (AMD EPYC).", "CCSD(T) in a triple-zeta basis, and MP2 in a quadruple-zeta one, in the DFT code, 2 runs (27 to 40 atoms): 54 to 64 s each on one H200.", "CCSD(T) in a triple-zeta basis, and MP2 in a quadruple-zeta one, in the DFT code (13 atoms): 80 s on 8 vCPUs (AMD EPYC).", "PBE0-D3(BJ) single points of the two unrelaxed fragments, in the DFT code (27 atoms): 13 s on 8 vCPUs (AMD EPYC)."]}